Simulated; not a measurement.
{"formula": "Ti5MoAl2", "space_group": "I4/mmm", "property": "electric field gradients and quadrupole couplings", "method": {"name": "r²SCAN", "program": "dft", "known_error": "In our tests on 74 crystals, none a known magnet or with a U, 83 quadrupole couplings lay typically 10% from the measured ones, but small ones can be far off, and in four salts with nearly degenerate d orbitals Fe's Mössbauer splittings were mostly 1.6 to 3 times too large."}, "notes": ["The gradients are for atoms at rest. Vzz is the tensor's principal value of largest size. A coupling is the size of eQVzz/h, for the isotope's tabulated quadrupole moment Q (Stone, IAEA, INDC(NDS)-0833, 2021). A site's number counts its element's sites in the structure's order.", "The gradients are those of the magnetic state, whose order, uneven filling of the orbitals or slight distortion can give a site a gradient or an asymmetry that the structure's symmetry forbids. Where it makes a site's atoms differ, the largest is given. An NQR line leaves out the hyperfine field of that order, which would split it.", "The remaining notes are on the crystal's structure and ground state.", "r²SCAN can give a metal moments that are too large, or that the real one lacks, and can choose the wrong order."], "caution": "Some of these results are doubtful; see the notes after them.", "values": {"sites": {"Ti1": {"Vzz_1e21_V_per_m2": 3.41, "asymmetry": 0.02, "isotope": "49Ti", "quadrupole_coupling_size_MHz": 20.4, "highest_NQR_line_MHz": 4.37}, "Ti2": {"Vzz_1e21_V_per_m2": -1.79, "asymmetry": 0.76, "isotope": "49Ti", "quadrupole_coupling_size_MHz": 10.7, "highest_NQR_line_MHz": 2.15}, "Mo": {"Vzz_1e21_V_per_m2": 5.25, "asymmetry": 0.03, "isotope": "95Mo", "quadrupole_coupling_size_MHz": 2.79, "highest_NQR_line_MHz": 0.837}, "Al": {"Vzz_1e21_V_per_m2": -1.69, "asymmetry": 0.04, "Vzz_axis": "along c (along its bonds to Mo and Ti)", "isotope": "27Al", "quadrupole_coupling_size_MHz": 5.99, "highest_NQR_line_MHz": 1.8}}}, "structure": {"cell": {"a": 4.624, "c": 12.293}, "sites": [["Ti", "2a", 0, 0, 0], ["Ti", "8g", 0, 0.5, 0.1202], ["Mo", "2b", 0, 0, 0.5], ["Al", "4e", 0, 0, 0.2515]], "relaxed_in": "r²SCAN", "starting_structure": "a calculated one from the Alexandria database"}, "ground_state": {"method": "r²SCAN", "program": "dft", "energy_above_hull_meV_per_atom": 44, "magnetic_order": "antiferromagnetic"}, "notes_on_the_results": {"notes": ["By Löwdin's projections, Al's p orbital along the axis of Vzz holds 0.98 electrons, and the two across it 0.85 each on average. These counts move charge from anions to cations, so they compare only between sites with like neighbours, and to about 0.03 electron. In our tests an imbalance of under 0.2 electron followed the gradient poorly.", "At Ti1, Ti2 and Mo, a coarser mesh of k-points may change the gradient by up to a quarter, or by 0.04 × 10²¹ V/m² where it is small."]}, "run_times": {"this_property": ["r²SCAN single point with electric field gradients, 2 runs (16 atoms, spin-polarised): 47 s (320 k-points) and 2.9 min (720 k-points) on 16 vCPUs.", "r²SCAN single point (16 atoms, 320 k-points, spin-polarised): 39 s on 16 vCPUs (AMD EPYC).", "Together these used 69 vCPU-minutes."]}}